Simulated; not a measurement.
{"formula": "Bi4In2S9", "space_group": "P-3c1", "property": "point defect", "of": {"defect": "interstitial Bi"}, "method": {"name": "r²SCAN+rVV10 supercell at one k-point, searched from several starting structures in PBEsol, corrected for its size, and set against HSE06's band edges", "program": "VASP 6.6.1, with our DFT code for the band edges and the permittivity, and pydefect 0.10.1 for the correction"}, "notes": ["Charges from +3 to +1 were calculated, in a supercell of 90 atoms whose images lie 11.9 Å apart. There, at one mean-value k-point, away from Γ, VASP relaxed 13 defect structures with PBEsol, and then, with r²SCAN+rVV10, the best at each charge that the defect held. A relaxation stops, often at its first step in the second functional, once it is predicted to gain under 4 meV more in the first or 8 meV in the second, and that gain is counted. One that runs out of steps may have up to 50 meV left. The size correction (after Kumagai and Oba) uses a static permittivity of 36 to 42 by axis.", "Only its likeliest places were calculated, so a lower one may have been missed. Only the nearest neighbours are listed, so longer bonds may be left out.", "The remaining notes are on the crystal's structure and ground state.", "The ground state's band edges weren't searched for again with spin–orbit coupling, so its gap with that may be too wide. The ground state's two gaps alone don't show whether spin–orbit coupling has inverted the bands.", "Without spin–orbit coupling, the gap in r²SCAN+rVV10 of a compound of Pb, Bi or Po can be far wider than the real one, as it is in PbTe and Bi₂Te₃.", "With spin–orbit coupling a gap in r²SCAN+rVV10 is usually too narrow, unless the bands are inverted, so it needn't be nearer the real one than the gap without."], "caution": "Some of these results are doubtful; see the notes after them.", "structure": {"cell": {"a": 6.896, "c": 18.559}, "sites": [["Bi", "4d", "1/3", "2/3", 0.02], ["Bi", "4d", "1/3", "2/3", 0.3137], ["In", "4c", 0, 0, 0.1509], ["S", "6f", 0.2833, 0, 0.25], ["S", "12g", 0.0316, 0.348, 0.9142]], "relaxed_in": "r²SCAN+rVV10", "starting_structure": "a calculated one from the Alexandria database"}, "values": {"host_band_gap_eV": 1.26, "stable_charges": [3, 1], "further_charges_may_be_stable": true, "transition_levels": [{"charges": "+3/+1", "above_valence_band_eV": 1.05, "below_conduction_band_eV": 0.21}], "formation_energy_with_fermi_level_at_valence_band_top_eV": {"+3": -2.09, "+1": 0.01}, "formation_energy_with_fermi_level_in_mid_gap_eV": -0.21, "growth_for_these_energies": {"favours_the_defect": "most", "chemical_potentials_from_elements_at_0_K_eV": {"Bi": 0.0}, "in_equilibrium_with": ["the phases into which the crystal would decompose, in its place", "elemental Bi"]}, "opposite_growth": {"chemical_potentials_from_elements_at_0_K_eV": {"Bi": -1.13}, "in_equilibrium_with": ["the phases into which the crystal would decompose, in its place", "elemental S", "solid Bi₂S₃ from the Materials Project"], "adds_to_formation_energy_eV": 1.14}}, "ground_state": {"method": "r²SCAN+rVV10", "program": "our DFT code", "energy_above_hull_meV_per_atom": 69, "magnetic_order": "none"}, "notes_on_the_results": {"notes": ["Aligned by the mean electrostatic potential, HSE06's valence-band top lies 0.22 eV below r²SCAN+rVV10's, and its conduction-band bottom 0.08 eV above r²SCAN+rVV10's, whose gap is 0.96 eV with the supercell's settings. These values leave out spin–orbit coupling, which narrows the ground state's gap by 0.34 eV. Unless it is said below, a deep level stays put while those edges move, so its depth changes by that edge's shift.", "The level (+3/+1) takes more than one electron at once (negative U), and there the charge +2 lies 0.18 eV higher by a hydrogen-like estimate.", "At a charge of +3, it has 6 S at 2.60 to 3.16 Å, and 2 In atoms have moved 2.3 to 2.6 Å away from it. At a charge of +1, it has 6 S at 2.76 to 3.12 Å and 1 In at 2.85 Å, and one In atom has moved 0.8 Å away from it.", "These energies put the crystal 69 meV per atom above its competing phases of other formulas, so it is taken as level with them, which narrows the chemical potentials' range or fixes them.", "No run was made at a negative charge, since the search stops where PBEsol shows no level of the defect's own for more electrons, so such a state isn't ruled out. The search stops at a charge of +3, though the defect has more electrons to lose. So a level may be missing, and the formation energy too high where the Fermi level is low.", "No charge more negative than +1 was calculated. The defect may rearrange again to take more carriers, so which of those are stable isn't known.", "These numbers aren't settled, and are only for information. With the Fermi level at the valence-band top, the formation energy came out at 1.26 eV at a charge of 0. Counted from the valence-band top, the runs put the level (+1/0) at 1.25 eV.", "With the Fermi level less than 0.70 eV above the valence-band top its energy is below zero, so it would form until it had pushed the Fermi level back. No growth is in equilibrium with so unstable a crystal. Its own atoms' chemical potentials are on average 0.07 eV higher than those that are used, and one element's may be many times that, which would shift the formation energies, but not the levels."], "on_the_method": {"known_error": "This sort of defect wasn't checked systematically, but donors' levels deeper than 0.1 eV were 0.4 eV from measured ones on average, and anion vacancies' 0.6 eV; formation energies were 0.5 eV off for Schottky and Frenkel pairs, nearly all in halides, and a like calculation of neutral oxygen vacancies was 0.8 eV off."}}, "run_times": {"this_property": ["Our DFT code, r²SCAN single point (30 atoms, 36 k-points): 43 s on 4 vCPUs (Intel Xeon Platinum 8259CL).", "Our DFT code, r²SCAN single point (30 atoms, 72 k-points): 13 s on 16 vCPUs (AMD EPYC).", "Our DFT code, r²SCAN single point with band energies, 2 runs (30 atoms, 36 k-points): 11 s (bands at 4 k-points) and 26 s (bands at 48 k-points) on 16 vCPUs (AMD EPYC).", "Our DFT code, HSE06 single point (30 atoms, 36 k-points): 3.1 min on 32 vCPUs (AMD EPYC).", "Our DFT code, r²SCAN single point with band energies (30 atoms, 36 k-points, bands at 4 k-points): 18 s on 4 vCPUs (AMD EPYC 9R45).", "Our DFT code, r²SCAN DFPT Γ-point phonons, permittivity and Born charges with their ground state (30 atoms, 36 k-points, further k-points of its own for the field's response): 11 s on one H100 GPU.", "pydefect, finite-size charge corrections, 16 runs: 2 to 4 s each on 4 vCPUs, summing to 40 s.", "Its runs, timed or not, include those on the perfect crystal, and any on an element, but not those behind its hull of competing phases."]}}